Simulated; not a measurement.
{"formula": "Cs4BaP6O18", "space_group": "P31c", "property": "refractive index and optical absorption", "method": {"name": "r²SCAN by independent particles, moved to HSE06's gap, without excitons, local fields, phonons or spin–orbit coupling", "program": "dft", "known_error": "In our tests on 54 crystals with direct gaps over 1.2 eV, it missed the refractive index measured below the gap by 3% on average, while Abbe numbers were about a quarter too high, and absorption near the edge was often only half the measured."}, "notes": ["The onsets share the error of HSE06's gap. In our tests on 19 crystals other than halides to which it gave over 6 eV, HSE06 missed the measured gap, mostly an edge of absorption, by 0.65 eV on average, and was usually too narrow.", "The remaining notes are on the crystal's structure and ground state.", "The gap in r²SCAN is typically 20 to 30% too narrow, by our tests."], "values": {"refractive_index_at_long_wavelengths": 1.56, "electronic_permittivity": 2.43, "refractive_index_at_589_nm": 1.57, "refractive_index_at_589_nm_by_polarisation": {"across c": 1.58, "along c": 1.55}, "birefringence_at_long_wavelengths": 0.02, "birefringence_at_589_nm": 0.021, "abbe_number": 76, "onset_of_direct_absorption_at_1_per_μm_eV": 7.91, "onset_above_band_gap_eV": 0.92, "onset_of_direct_absorption_at_10_per_μm_eV": 8.69, "direct_absorption_at_589_nm_per_μm": 0, "efficiency_of_an_ideal_solar_cell_0.5_μm_thick_by_direct_absorption_percent": 0.0}, "structure": {"cell": {"a": 11.588, "c": 9.12}, "sites": [["Cs", "2b", "1/3", "2/3", 0], ["Cs", "6c", 0.0075, 0.2368, 0.2396], ["Ba", "2b", "1/3", "2/3", 0.491], ["P", "6c", 0.0049, 0.5501, 0.7591], ["P", "6c", 0.0249, 0.7161, 0.5067], ["O", "6c", 0.0191, 0.6769, 0.1707], ["O", "6c", 0.0438, 0.8363, 0.9762], ["O", "6c", 0.0469, 0.6233, 0.9169], ["O", "6c", 0.1242, 0.5474, 0.7038], ["O", "6c", 0.1253, 0.5494, 0.2696], ["O", "6c", 0.1718, 0.7815, 0.4889]], "relaxed_in": "r²SCAN", "starting_structure": "a calculated one from the Materials Project"}, "ground_state": {"method": "r²SCAN", "program": "dft", "energy_above_hull_meV_per_atom": 0, "magnetic_order": "none"}, "notes_on_the_results": {"notes": ["Every transition is moved up by 1.06 eV, which makes the least direct gap 6.99 eV, as in HSE06. That is also its band gap.", "The transition across r²SCAN's least direct gap, at Γ, is weak: its Kane energy 2|p|²/m is 0.09 eV, as a mean over polarisations (0.14 across c and 0.00 along c). That is summed over the 2 transitions within about 0.03 eV of the lowest. The first transition at that point whose mean Kane energy is 1 eV or more lies 1.29 eV higher.", "Direct absorption that is under 1 per μm, but can still matter in a thick piece, begins at the least direct gap of 6.99 eV.", "Some polarisation reaches 1 per μm at 7.89 eV, and at 8.00 eV all of them do, a spread of 0.11 eV. By axis, it is first reached at 8.00 eV across c and 7.89 eV along c.", "Up to 14 eV, the mean ε₂, smoothed by 0.1 eV, has a peak of 2.5 at 10.3 eV."]}, "run_times": {"this_property": ["HSE06 single point (58 atoms, 2×2×2 k-mesh): 26 s on 32 vCPUs (AMD EPYC).", "r²SCAN single point with independent-particle optics (58 atoms, 3×3×3 k-mesh, 417 bands, k·p interpolation between the k-points): 1.7 min on 16 vCPUs (AMD EPYC).", "r²SCAN single point with independent-particle optics (58 atoms, 3×3×3 k-mesh, 1 k-point for the optics, 147 empty bands): 65 s on 16 vCPUs (AMD EPYC).", "Together these used 58 vCPU-minutes."]}}